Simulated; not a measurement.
{"formula": "LaBi5O9", "space_group": "Cm", "property": "surface energy and band edges", "of": {"face": "(2 0 1)", "terminations": ["O, with Bi at 0.53 Å, O at 0.76 Å and BiO at 1.41 Å beneath it as cut", "O, with Bi at 0.71 Å and O at 1.64 Å beneath it as cut"]}, "method": {"name": "r²SCAN on a slab", "program": "dft"}, "notes": ["The cut isn't flat, but goes round some atoms.", "The cut breaks 6.1 Bi–O (2.35 to 2.60 Å) and 2.0 La–O (2.49 Å) bonds per nm², for the two new faces together.", "The slab's two sides differ, so its energy and stress are their means, and any pair of numbers is in the order of the terminations.", "The slab is bare and stoichiometric. A learned potential (PET-OMat) chose its cut.", "The values leave out spin–orbit coupling.", "The remaining notes are on the crystal's structure and ground state.", "The gap in r²SCAN is typically 20 to 30% too narrow, by our tests."], "caution": "Some of these results are doubtful; see the notes after them.", "values": {"mean_surface_energy_J_per_m2": null, "ionisation_energy_eV": null, "electron_affinity_eV": null}, "structure": {"cell": {"a": 18.819, "b": 3.968, "c": 6.908, "beta": 97.45}, "sites": [["La", "2a", 0, 0, 0], ["Bi", "2a", 0.1577, 0, 0.3979], ["Bi", "2a", 0.3307, 0, 0.0764], ["Bi", "2a", 0.4778, 0, 0.4919], ["Bi", "2a", 0.6626, 0, 0.8857], ["Bi", "2a", 0.8267, 0, 0.6267], ["O", "2a", 0.0484, 0, 0.3526], ["O", "2a", 0.1464, 0, 0.055], ["O", "2a", 0.2764, 0, 0.7711], ["O", "2a", 0.3619, 0, 0.4539], ["O", "2a", 0.4463, 0, 0.1402], ["O", "2a", 0.5516, 0, 0.8506], ["O", "2a", 0.6541, 0, 0.557], ["O", "2a", 0.8605, 0, 0.9573], ["O", "2a", 0.9445, 0, 0.6534]], "relaxed_in": "r²SCAN", "starting_structure": "a calculated one from the Materials Project", "slab": {"atoms": 45, "thickness_A": 15.6, "surface_cell": {"a": 3.97, "b": 12.53, "gamma": 80.9}}}, "ground_state": {"method": "r²SCAN", "program": "dft", "energy_above_hull_meV_per_atom": 77, "magnetic_order": "none"}, "notes_on_the_results": {"notes": ["As cut, the slab has an electric field inside, from a polar cut or from charge that passes between its sides, and it wasn't relaxed. Another termination of this face needn't have one. Such a field tilts a slab's levels, and makes its energy depend on its thickness. So its figures are unreliable, and none is given as a value.", "The remaining notes are on the crystal's structure and ground state.", "The crystal's relaxation moved far from the starting structure."], "on_the_method": {"known_error": "None applies, since it gives no value."}}, "run_times": {"this_property": ["The learned potential PET-OMat, first guess at the structure, which DFT may not use (15 atoms): 9 s on 4 vCPUs (AMD EPYC).", "The learned potential PET-OMat, screening and relaxations of candidate slabs, 5 runs (at most 128 atoms): from 95 s (1 face) to 10 min (16 faces) on 16 vCPUs (AMD EPYC), summing to 21 min.", "r²SCAN single point, 12 runs: from 26 s (45 atoms, 12 k-points, cell with vacuum) to 7.9 min (120 atoms, 28 k-points, cell with vacuum) on 16 vCPUs (AMD EPYC), summing to 26 min.", "r²SCAN single point, 4 runs (15 atoms): from 18 s (72 k-points) to 37 s (84 k-points) on 4 vCPUs (AMD EPYC), summing to 1.8 min.", "r²SCAN single point with band energies, 2 runs (15 atoms, 36 k-points, bands at 1 k-point): 15 s each on 4 vCPUs (AMD EPYC).", "HSE06 single point with band energies (15 atoms, 36 k-points, bands at 1 k-point): 25 s on 16 vCPUs (AMD EPYC).", "Together these used 13 vCPU-hours.", "These runs were for 4 cuts of its faces together."]}}